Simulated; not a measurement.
{"formula": "Y3CSe2", "space_group": "Immm", "property": "optical response and colour of a metal", "method": {"name": "r²SCAN", "program": "dft", "known_error": "In our tests on 21 metals, its reflectance near 633 nm missed the measured one by 4 percentage points in the median, but by 19 to 28 in copper, TiN and AuAl₂, and in an earlier test by 38 in VN."}, "notes": ["The spectrum is that of independent particles, without local fields or spin–orbit coupling. The free electrons' damping isn't calculated, but taken as 0.1 eV. The transitions between bands are smeared by 0.1 eV, and their lifetimes, which would smooth peaks and dips, are left out.", "A reflectance is a flat surface's at normal incidence, and the colour is that of its mirror reflection in daylight. They and ε are means over polarisations. The film is free-standing and has that mean ε, and the sunlight is AM1.5G. The sphere is far smaller than the wavelength, and a value for a range is a mean over photon energy.", "The lowest plasmon is taken as the first energy at which ε₁ rises through zero with an ε₂ under 2, or under 5 if that zero is sharp. The strongest peak of energy loss can lie far higher."], "values": {"unscreened_plasma_energy_of_free_electrons_eV": 3.82, "least_unscreened_plasma_energy_over_polarisations_eV": 3.1, "polarisation_of_plasmon_and_onset": "along b", "lowest_plasmon_eV": 1.41, "interband_onset_eV": 0.31, "width_of_clear_window_above_plasmon_eV": 0.14, "reflectance_percent": {"450 nm": 28, "550 nm": 28, "633 nm": 25, "650 nm": 24}, "permittivity_at_633_nm": {"ε1": 8.2, "ε2": 3.0}, "interband_ε2": {"0.5 eV": 9.0, "0.75 eV": 1.8, "1 eV": 0.17, "1.25 eV": 0.12, "1.5 eV": 0.32, "2 eV": 3.2, "3 eV": 6.4, "5 eV": 6.4}, "colour_CIELAB": {"L*": 60, "a*": -3, "b*": -1, "C*": 3}, "sunlight_absorbed_by_an_opaque_piece_percent": 63, "daylight_through_a_10_nm_film_percent": 55, "width_of_hyperbolic_range_eV": 0.23, "absorption_of_a_small_sphere_in_water_um2_per_um3": {"400 to 700 nm": 11, "700 to 1350 nm": 16}, "mean_interband_ε2_from_800_to_2500_nm": 1.7}, "structure": {"cell": {"a": 3.799, "b": 5.564, "c": 12.211}, "sites": [["Y", "2a", 0, 0, 0], ["Y", "4i", 0, 0, 0.3656], ["C", "2d", 0.5, 0, 0.5], ["Se", "4j", 0.5, 0, 0.175]], "relaxed_in": "r²SCAN", "starting_structure": "a calculated one from the Alexandria database"}, "ground_state": {"method": "r²SCAN", "program": "dft", "energy_above_hull_meV_per_atom": 47, "magnetic_order": "none"}, "notes_on_the_results": {"notes": ["The free electrons' plasma energy is 3.82 eV (4.0 along a, 4.3 along b and 3.1 along c). The plasmon is given for light polarised along b, where the crystal conducts best. With the transitions between bands, the lowest plasmon lies at 1.41 eV, where that polarisation's ε₁ rises through zero and ε₂, with the free electrons' part, is 1.1. By axis, the lowest plasmons are: 1.35 eV along a, 1.41 eV along b and 1.07 eV along c.", "Up to 8 eV, the mean ε₂ of the transitions between bands has local peaks of 9.3 at 0.5 eV, 6.7 at 2.8 eV, 7.7 at 4.4 eV and 9.4 at 6.8 eV. For light polarised along b, the ε₂ of the transitions between bands first reaches 1 at 0.31 eV. It stays under 1 from the plasmon up to 1.55 eV, which is a clear window of 0.14 eV.", "At 633 nm, by axis, ε is 7.5 + 3.1i along a, 5.0 + 3.6i along b and 12 + 2.3i along c. Depending on the polarisation, it reflects 24% along a, 20% along b and 31% along c, a contrast of 11 points.", "Between 0.5 and 5 eV, a small sphere of it in water absorbs with its most prominent peak at 1.19 eV, where its cross-section for each volume is 60 μm² per μm³ and ε is −3.2 + 0.96i for the polarisation that absorbs most. The sphere's plasmon needs ε₁ near −3.5 and a small ε₂.", "From 1.12 eV to 1.35 eV the crystal is hyperbolic: ε₁ is negative for one polarisation and positive for another, and in both larger in size than ε₂. The loss matters least at 1.20 eV, where ε is −3.0 + 0.94i along a, −4.3 + 1.2i along b and 2.3 + 0.68i along c. Its lower end is set by the positive ε₁, and just beyond it ε is 0.74 + 0.81i along c. Its upper end is set by the negative ε₁, and just beyond it ε is −0.88 + 1.0i along b.", "The remaining notes are on the crystal's structure and ground state.", "The crystal lies 47 meV per atom above another structure of this formula, one built by analogy with a form of Nd₃CSe₂, in space group Fddd."]}, "run_times": {"this_property": ["r²SCAN single point with independent-particle optics (6 atoms, 480 k-points, 240-point k-mesh for the optics, 89 bands, k·p interpolation between the k-points): 77 s on 4 vCPUs (AMD EPYC)."]}}